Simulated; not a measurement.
{"formula": "Y5Sb3", "space_group": "P6_3/mcm", "property": "phonon-limited electrical resistivity", "method": {"name": "An attempt at harmonic phonons and their coupling to the electrons by linear response in r²SCAN, without spin–orbit coupling, and then at the Boltzmann equation, whose result our own script scales to the converged plasma energy", "program": "dft", "known_error": "In our tests it gave 0.35 to 1.6 times the measured resistivities of 37 compounds, and typically 0.85 times."}, "notes": ["The second relaxation and the linear response have no dispersion forces."], "caution": "Some of these results are doubtful; see the notes after them.", "values": {"resistivity_300K_microohm_cm": null}, "structure": {"cell": {"a": 8.953, "c": 6.298}, "sites": [["Y", "4d", "1/3", "2/3", 0], ["Y", "6g", 0.2485, 0, 0.25], ["Sb", "6g", 0.6125, 0, 0.25]], "relaxed_in": "r²SCAN+rVV10", "starting_structure": "a calculated one from the Materials Project"}, "ground_state": {"method": "r²SCAN+rVV10", "program": "dft", "energy_above_hull_meV_per_atom": 0, "magnetic_order": "ferromagnetic", "kind_of_order_is_decided_in_this_method": false}, "notes_on_the_results": {"notes": ["No value is given. The ground state has moments, which a run in PBEsol didn't keep, and this calculation is of the crystal without them.", "The run's numbers follow all the same. They may be far off.", "The DFT code relaxed the crystal again in r²SCAN, where its volume is 1.2% larger. Linear response gave its harmonic phonons and their coupling to the electrons, on a mesh that stands for a supercell 13 Å wide. The electrons' smearing of 0.4 eV, with which the phonons were calculated, can hide a weak charge-density wave. For the sums over the Fermi surface, the phonons and their coupling were interpolated onto a much denser mesh.", "By the Boltzmann equation, phonons give a perfect crystal 84.3 μΩ cm at 300 K, as the inverse of its mean conductivity. It is 128 in the plane of a and b, and 50.1 along c.", "Carriers, in r²SCAN: a plasma energy of 2.56 eV, 0.94 states per eV per atom at the Fermi level, and a root mean square speed of 0.27 × 10⁶ m/s. The plasma energy is a root mean square over directions. It is 2.06 in the plane of a and b, and 3.35 along c. The density of states is averaged over much less than 0.1 eV, and a mean over that range differs from it.", "Scattering: λ = 0.48, and λ_tr = 0.51 with each collision counted by how much it turns the current. Half of λ_tr comes from phonons under 13.0 meV. The lifetime, by Drude's formula, is 8.85 fs.", "In μΩ cm, the resistivity is 1207 λ_tr over the square of the plasma energy in eV, times 0.97 for how fully 300 K excites the phonons, and times 0.93 for the rest: the current favours the states that scatter least, and the bands change within kT of the Fermi level. With only the temperature and the phonons' excitation changed, as in Ziman's formula, it rises by 0.351% per K at 300 K, and falls to 15 μΩ cm at 77 K, where that formula errs high. Half of the resistivity at 77 K comes from phonons under 12.1 meV.", "The mean free path, weighted by the current, is 3.30 nm. A square wire 8 nm wide along c, the best of three directions at right angles, would have 63.3 μΩ cm, if its walls scatter every electron diffusely. Wires in other directions may differ: in our two tests on cubic metals, they gave up to 7% more in NiAl, and about twice as much in ReO₃.", "By Drude's formula, the resistivity is scaled from the plasma energy on the Fermi surface's mesh to the converged one. The mean free path isn't scaled, and its change with the mesh isn't given. With an eighth of the points on the mesh for the Fermi surface, the resistivity comes out within 1%, and the wire's differs by 9%. The full mesh's density of states is within 3% of the converged one. The phonons' own mesh wasn't refined.", "The Fermi level lies on a narrow peak, where the density of states is 25% above its mean over about 0.2 eV either way. The smeared phonons don't feel that peak, and scattering would wash it out, so λ may be too high. Spin fluctuations are left out, and if they are strong here they would add to the resistivity.", "The remaining notes are on the crystal's structure and ground state.", "Learned potentials relaxed some other structures of this formula and put them higher, and DFT didn't calculate them, so one may still be lower.", "The magnetic order is undecided, since the lowest states are too close to rank with confidence. DFT often gives a metal weak moments that the real one lacks, so this one's may not be real."]}, "run_times": {"this_property": ["r²SCAN single point (16 atoms, 36 k-points): 12 s on 4 vCPUs (AMD EPYC).", "r²SCAN single point (16 atoms, 288 k-points): 13 s on 16 vCPUs (AMD EPYC).", "r²SCAN relaxation (16 atoms, 150 k-points, 5 steps): 15 s on 16 vCPUs (AMD EPYC).", "r²SCAN DFPT electron–phonon coupling with its ground state, Boltzmann resistivity and Eliashberg equations (16 atoms, 6×6×6 k-mesh, 2×2×2 q-mesh, 14×14×14 fine k- and q-mesh): 4.9 h on 60 vCPUs (Intel Xeon).", "Together these used 295 vCPU-hours."]}}